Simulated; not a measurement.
{"formula": "C18H18ClN3O4", "space_group": "P1", "property": "Bader charges", "method": {"name": "r²SCAN+rVV10, with Bader's analysis of the density", "program": "our DFT code", "known_error": "In our tests on over 100 crystals, our DFT code's and VASP's mean charges of an element differed by 0.01 e in the median, and by about 0.3 e at most, in perchlorates, where our DFT code's match a calculation with all the electrons."}, "notes": ["Sites are numbered by element in the order of the structure's list, and are given only where an element's atoms differ by 0.05 e or more.", "A Bader charge is not an oxidation state: in a salt it's usually smaller, and in an alloy it also counts how the atoms share the space.", "Our own script averages the atoms' charges, and gives any maximum of the density on a bond between two like atoms of a non-metal or metalloid to those atoms.", "The remaining notes are on the crystal's structure and ground state.", "In a crystal of molecules, the gap in r²SCAN+rVV10 was typically 35 to 45% narrower than by G₀W₀ in our tests."], "values": {"mean_charges_e": {"C": 0.31, "H": 0.14, "O": -1.22, "N": -0.99, "Cl": -0.23}, "charges_of_unlike_sites_e": {"C1": 0.55, "C2": 0.66, "C3": 0.05, "C4": -0.05, "C5": -0.03, "C6": -0.05, "C7": -0.02, "C8": 0.47, "C9": -0.03, "C10": -0.03, "C11": -0.03, "C12": 2.15, "C13": 1.52, "C14": 0.03, "C15": -0.05, "C16": 0.39, "C17": 0.01, "C18": -0.04, "H1": 0.06, "H2": 0.04, "H3": 0.04, "H4": 0.1, "H5": 0.64, "H6": 0.52, "H7": 0.08, "H8": 0.1, "H9": 0.04, "H10": 0.07, "H11": 0.06, "H12": 0.09, "H13": 0.5, "H14": 0.05, "H15": 0.07, "H16": 0.04, "H17": 0.03, "H18": 0.04, "O1": -1.19, "O2": -1.25, "O3": -1.16, "O4": -1.28, "N1": -1.27, "N2": -0.77, "N3": -0.91}, "mean_basin_volumes_Å3": {"C": 9.4, "H": 6.0, "O": 16.3, "N": 13.1, "Cl": 27.0}}, "structure": {"cell": {"a": 4.649, "b": 5.452, "c": 16.868, "alpha": 97.55, "beta": 96.84, "gamma": 94.16}, "sites": [["C", "1a", 0, 0, 0], ["C", "1a", -0.0222, 0.6436, 0.8008], ["C", "1a", 0.0056, 0.9517, 0.705], ["C", "1a", 0.0605, 0.7031, 0.4257], ["C", "1a", 0.1195, 0.344, 0.2967], ["C", "1a", 0.2461, 0.7533, 0.3701], ["C", "1a", 0.2772, 0.5749, 0.3051], ["C", "1a", 0.4797, 0.6447, 0.2475], ["C", "1a", 0.5267, 0.7057, 0.6052], ["C", "1a", 0.6295, 0.6159, 0.6753], ["C", "1a", 0.6626, 0.9213, 0.5854], ["C", "1a", 0.7126, 0.4667, 0.1417], ["C", "1a", 0.7546, 0.3676, 0.9598], ["C", "1a", 0.871, 0.7372, 0.7268], ["C", "1a", 0.9034, 0.4717, 0.4174], ["C", "1a", 0.9204, 0.2615, 0.0296], ["C", "1a", 0.9032, 0.0448, 0.6352], ["C", "1a", 0.9334, 0.2938, 0.3527], ["H", "1a", 0.0097, 0.214, 0.621], ["H", "1a", 0.0368, 0.8447, 0.4754], ["H", "1a", 0.1011, 0.0071, 0.9451], ["H", "1a", 0.1221, 0.3788, 0.0512], ["H", "1a", 0.0876, 0.8221, 0.0916], ["H", "1a", 0.144, 0.4423, 0.9166], ["H", "1a", 0.1381, 0.2045, 0.246], ["H", "1a", 0.2112, 0.6702, 0.8218], ["H", "1a", 0.3659, 0.9349, 0.3765], ["H", "1a", 0.4009, 0.7956, 0.2164], ["H", "1a", 0.3399, 0.6092, 0.566], ["H", "1a", 0.5264, 0.4488, 0.6917], ["H", "1a", 0.5815, 0.1161, 0.0889], ["H", "1a", 0.5817, 0.9933, 0.5308], ["H", "1a", 0.6956, 0.7085, 0.2798], ["H", "1a", 0.7547, 0.434, 0.4601], ["H", "1a", 0.7992, 0.8751, 0.9853], ["H", "1a", 0.8101, 0.1141, 0.3448], ["O", "1a", 0.1998, 0.911, 0.0569], ["O", "1a", 0.4908, 0.3787, 0.9547], ["O", "1a", 0.504, 0.4338, 0.1892], ["O", "1a", 0.8542, 0.6672, 0.1441], ["N", "1a", 0.7462, 0.2543, 0.0946], ["N", "1a", 0.7975, 0.5333, 0.8395], ["N", "1a", 0.9215, 0.4428, 0.9056], ["Cl", "1a", 0.2972, 0.1145, 0.7683]], "relaxed_in": "r²SCAN+rVV10", "starting_structure": "a measured one from the Crystallography Open Database"}, "ground_state": {"method": "r²SCAN+rVV10", "program": "our DFT code", "energy_above_hull_meV_per_atom": 248, "magnetic_order": "none"}, "notes_on_the_results": {"notes": ["The basins leave out 2% of the cell, where the density is under 0.001 electrons per bohr³."]}, "run_times": {"this_property": ["Our DFT code, r²SCAN+rVV10 single point with Bader charges (44 atoms, 96 k-points): 23 s on 16 vCPUs (AMD EPYC)."]}}